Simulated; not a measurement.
{"film": "amorphous Ga₂O₃", "guest": "Hf", "charge": "+4", "method": "Plane-wave PAW DFT in our DFT code, at Γ, in fixed periodic cells with one added atom of the guest. Many starts were proposed by a learned potential, and r²SCAN found every structure here, with a cutoff of 330 eV, coarse grids and a held total spin. Energies are single points at those structures, with a free spin and the program's search for lower electronic states, in r²SCAN, r²SCAN+rVV10 and PBEsol at 570 eV, and in HSE06 and DD-PBE0 at 510 eV. (The cutoffs are smooth, and the program's warnings quote their upper ends, 10% higher.) Another method may prefer another site, spin or path than r²SCAN's. DD-PBE0 is PBE0 with 1/ε∞ of exact exchange, here 0.29. A full shell with a wide gap was tested for a magnetic state only in r²SCAN. There is no spin–orbit coupling, and no thermal or zero-point term. A cell's highest filled and lowest empty Kohn–Sham levels are given where they lie at the guest, shifted for its images, which can put them outside the gap.", "cells": "The film is modelled by 6 periodic cells, with no surface, which were chosen from 8 for a low energy and a wide gap. First the learned potential PET-MAD-S 1.6 quenched them from the melt at a median rate of about 50 K/ps, with springs to keep hot anions from pairing. r²SCAN, in an earlier build of our DFT code, then aged each by keeping whichever of over 100 local disturbances lowered it, and r²SCAN+rVV10 relaxed it to zero stress. This record uses 2 of them.", "check_against_measurements": "This film and charge haven't been checked. In the method's main check, which it missed, singly charged ions' barriers in SiO₂ and As₂Se₃ were about a quarter too low. Six looser comparisons were from 56% too low to 31% too high, and four disputed or doubtful measurements were missed by factors of 2 to 9.", "known_errors": "Cells' barriers scatter by a median 21% of their mean. A missed chain leaves a barrier too high, and a missed site too low. Searched twice as hard from another seed, 11 barriers under 2.8 eV moved by a mean of 7% (37% at worst). Higher ones are usually too high: 11 moved by a mean of 12% (39% at worst), mostly downwards. The RPA, at r²SCAN's structures, differed from 113 full shells' barriers by a mean of 4%, and VASP's r²SCAN from 14 barriers by 1%. In cells four times as large, 9 barriers at charge +1 moved by a mean of 1.4%, and 3 other saddles weren't found again. Real films have rarer and deeper traps, and other defects, than a few small cells do.", "film_alone": {"atoms_in_a_cell": {"Ga": 42, "O": 63}, "density_g_per_cm3": 5.33, "r²SCAN_permittivity_at_Γ_as_a_median_of_three_cells": {"static": 11.27, "optical": 3.47}, "gap_at_Γ_eV": {"r²SCAN": 2.6, "r²SCAN+rVV10": 2.55, "PBEsol": 1.95, "HSE06": 3.78, "DD-PBE0": 4.93}}, "definitions": "A cell's barrier is the highest top on the lowest chain of hops found that takes the guest from its lowest site to a site at least 10 Å away, and counts from the lowest site. The search, in r²SCAN, pulled the guest from the low sites in many directions, ran elastic bands between some of them, converged the saddles that mattered, and relaxed to both sides of each. The other methods were run only at the first site and r²SCAN's one or two highest tops, so they can miss their own highest. It's that atom's own barrier, with no field and no other defect. The charge is the whole cell's, and the barrier has no correction for its images. The film's strain energy is that of its atoms as they stand, with the guest taken away, over the untouched film. Its lasting change compares the last site with the first, each emptied and relaxed. Two of the film's atoms count as bonded up to 0.33 Å over their covalent radii's sum, unless both are Si, Ge, B or P and they share two or more N, O or C neighbours. A bond is listed as broken or made only if their distance also changes by over 0.5 Å, and a metal's contacts with metals, Si or Ge aren't listed.", "this_charge's_mean_energy_over_the_stablest_at_mid-gap_eV": {"r²SCAN": 0.0, "HSE06": 0.0}, "mean_barrier_eV": {"r²SCAN": 4.25, "r²SCAN+rVV10": 4.24, "PBEsol": 3.93, "HSE06": 4.33, "DD-PBE0": 4.41}, "methods_spread_percent_of_r²SCAN's": 11, "methods_agree_on_the_cells'_order": true, "rates": {"about": "log₁₀ of the rate a second of such a move, from each method's mean barrier, with an assumed prefactor of 10¹³ a second, no field, and the film and the charge unchanged. An error of 0.2 eV is 1.5 powers of ten at 400 °C.", "100 °C": {"r²SCAN": -44.4, "r²SCAN+rVV10": -44.3, "PBEsol": -40.1, "HSE06": -45.5, "DD-PBE0": -46.6, "r²SCAN's_slowest_and_fastest_cells": [-46.3, -42.5]}, "400 °C": {"r²SCAN": -18.8, "r²SCAN+rVV10": -18.7, "PBEsol": -16.4, "HSE06": -19.4, "DD-PBE0": -20.0, "r²SCAN's_slowest_and_fastest_cells": [-19.9, -17.8]}}, "by_cell": {"cell 1": {"search": "5 paths that a learned potential proposed, 228 pulls and 9 bands met 162 sites and 30 converged saddles, in 12,089 force calls, of which the last 5,294 gained little or nothing.", "barrier_eV": {"r²SCAN": 4.39, "r²SCAN+rVV10": 4.36, "PBEsol": 4.09, "HSE06": 4.49, "DD-PBE0": 4.58}, "r²SCAN": {"lowest_site": {"film's_bonds_changed": {"broken": {"Ga–O": 8}, "made": {"Ga–O": 5}}, "neighbours_Å": "O 2.04, O 2.11, O 2.12, O 2.12, O 2.15, O 2.16", "guest's_Bader_charge_e": 2.73, "cell's_moment_μB": 0, "film's_strain_energy_eV": 8.13, "atoms_within_3.6_Å_of_the_guest_xyz": "O 0.15 -0.46 -1.98; O -0.05 -2.10 0.17; O -0.76 1.74 -0.95; O 1.89 -0.74 0.64; O 1.34 1.64 0.38; O -1.80 0.22 1.17; O -2.50 -1.56 -0.79; Ga 1.81 -2.46 -0.26; Ga -0.07 1.30 -2.87; Ga 0.33 3.22 0.12; Ga 3.03 0.92 0.68; Ga -3.34 -0.22 0.14; Ga -1.65 0.25 2.98; Ga -1.60 -3.05 0.25; O 0.13 0.73 3.37; Ga -2.33 2.59 -0.41; Ga -0.42 -1.99 -2.93"}, "highest_top": {"distance_from_the_lowest_site_Å": 4.3, "film's_bonds_changed_since_then": {"broken": {"Ga–O": 8}, "made": {"Ga–O": 8}}, "neighbours_Å": "O 1.93, O 2.08, O 2.09, O 2.14, O 2.32, O 2.69", "guest's_Bader_charge_e": 2.67, "cell's_moment_μB": 0, "film's_strain_energy_eV": 9.71, "atoms_within_3.6_Å_of_the_guest_xyz": "O 0.06 -1.73 0.87; O -1.72 -0.06 -1.17; O 0.83 1.41 -1.30; O -1.54 0.53 1.38; O 1.18 -0.89 -1.78; O 1.10 2.04 1.37; Ga -2.43 1.30 -0.11; Ga -1.10 -1.29 2.24; Ga 2.54 0.53 -1.41; O -1.37 2.84 -0.18; O 3.12 0.40 0.34; Ga 0.42 3.10 -0.69; Ga 0.17 -0.11 -3.20; O -0.38 -0.12 3.48"}, "hops": [{"top_eV": 4.39, "neighbours_at_the_top_Å": "O 1.93, O 2.08, O 2.09, O 2.14, O 2.32, O 2.69", "next_site_eV": 2.79, "neighbours_there_Å": "O 1.97, O 1.98, O 2.01, O 2.06, O 2.20", "guest_moves_Å": 5.4, "film's_largest_move_Å": 1.6, "lesser_sites_passed": 5}, {"top_eV": 3.93, "top_is": "the highest point of a pull or a band, as no saddle converged", "neighbours_at_the_top_Å": "O 1.91, O 2.05, O 2.06, O 2.21, O 2.31", "next_site_eV": 1.71, "neighbours_there_Å": "O 2.06, O 2.09, O 2.17, O 2.18, O 2.26, O 2.36, O 2.52", "guest_moves_Å": 2.7, "film's_largest_move_Å": 1.8}, {"top_eV": 3.84, "neighbours_at_the_top_Å": "O 1.98, O 2.04, O 2.10, O 2.12, O 2.63", "next_site_eV": 2.7, "neighbours_there_Å": "O 2.04, O 2.04, O 2.13, O 2.14, O 2.15, O 2.22", "guest_moves_Å": 2.5, "film's_largest_move_Å": 1.9, "lesser_sites_passed": 1}, {"top_eV": 3.93, "neighbours_at_the_top_Å": "O 2.00, O 2.01, O 2.15, O 2.16, O 2.17, O 2.18, O 2.80", "next_site_eV": 0.66, "neighbours_there_Å": "O 1.98, O 1.99, O 2.09, O 2.14, O 2.18, O 2.28", "guest_moves_Å": 3.6, "film's_largest_move_Å": 2.6, "lesser_sites_passed": 4}, {"top_eV": 2.07, "neighbours_at_the_top_Å": "O 1.86, O 2.02, O 2.09, O 2.34, O 2.35, O 2.49", "next_site_eV": 0.87, "neighbours_there_Å": "O 1.90, O 2.00, O 2.02, O 2.11, O 2.27", "guest_moves_Å": 1.9, "film's_largest_move_Å": 1.0, "lesser_sites_passed": 1}, {"top_eV": 1.93, "neighbours_at_the_top_Å": "O 1.91, O 1.98, O 2.01, O 2.02, O 2.82, O 2.95", "next_site_eV": 1.58, "neighbours_there_Å": "O 1.99, O 2.01, O 2.04, O 2.16, O 2.26, O 2.29, O 2.85", "guest_moves_Å": 2.1, "film's_largest_move_Å": 1.4, "lesser_sites_passed": 1}], "film's_bonds_changed_at_the_end": {"broken": {"Ga–O": 14}, "made": {"Ga–O": 13}}, "lasting_change_in_the_film_eV": 1.49}}, "cell 2": {"search": "7 paths that a learned potential proposed, 304 pulls and 14 bands met 239 sites and 61 converged saddles, in 18,108 force calls, of which the last 1,537 gained little or nothing.", "barrier_eV": {"r²SCAN": 4.11, "r²SCAN+rVV10": 4.12, "PBEsol": 3.77, "HSE06": 4.17, "DD-PBE0": 4.23}, "r²SCAN": {"lowest_site": {"film's_bonds_changed": {"broken": {"Ga–O": 12}, "made": {"Ga–O": 15}}, "neighbours_Å": "O 2.06, O 2.08, O 2.14, O 2.15, O 2.17, O 2.17", "guest's_Bader_charge_e": 2.78, "cell's_moment_μB": 0, "film's_strain_energy_eV": 7.31, "atoms_within_3.6_Å_of_the_guest_xyz": "O -0.87 0.43 1.82; O -1.73 0.74 -0.87; O -0.89 -1.82 0.69; O 0.14 -0.96 -1.92; O 0.45 2.07 -0.45; O 2.06 -0.11 0.69; Ga 0.24 -2.75 -1.63; Ga -1.48 -1.22 2.59; Ga 2.47 1.41 1.64; Ga -1.92 2.58 -0.66; O 1.28 -3.04 -0.11; Ga -3.24 -0.33 -0.51; Ga 1.15 2.59 -2.12; Ga -2.46 1.44 2.18; Ga 0.36 -3.22 1.56"}, "highest_top": {"distance_from_the_lowest_site_Å": 3.2, "film's_bonds_changed_since_then": {"broken": {"Ga–O": 9}, "made": {"Ga–O": 9}}, "neighbours_Å": "O 1.94, O 1.98, O 2.02, O 2.14, O 2.42, O 2.67", "guest's_Bader_charge_e": 2.7, "cell's_moment_μB": 0, "film's_strain_energy_eV": 9.58, "atoms_within_3.6_Å_of_the_guest_xyz": "O -1.39 0.17 -1.35; O 0.23 -1.94 -0.31; O 1.31 1.53 0.18; O -1.23 1.66 0.57; O 0.06 -1.21 2.09; O 1.88 -0.14 -1.89; Ga 1.72 -2.23 0.78; Ga 0.10 2.95 0.37; O -2.75 -0.83 0.90; O 2.67 -0.73 1.39; Ga -2.78 -1.12 -1.06; Ga -2.46 1.66 -1.15; Ga 2.91 1.06 0.94; Ga -2.78 0.97 1.67; O -1.60 -1.98 -2.41; Ga -0.19 -0.07 3.52"}, "hops": [{"top_eV": 3.89, "top_is": "the highest point of a pull or a band, as no saddle converged", "neighbours_at_the_top_Å": "O 1.96, O 1.99, O 2.13, O 2.16, O 2.20, O 2.25", "next_site_eV": 0.45, "neighbours_there_Å": "O 2.07, O 2.08, O 2.09, O 2.15, O 2.15, O 2.16", "guest_moves_Å": 0.0, "film's_largest_move_Å": 0.9}, {"top_eV": 4.11, "neighbours_at_the_top_Å": "O 1.94, O 1.98, O 2.02, O 2.14, O 2.42, O 2.67", "next_site_eV": 2.72, "neighbours_there_Å": "O 1.89, O 2.05, O 2.08, O 2.10, O 2.20, O 2.50", "guest_moves_Å": 5.4, "film's_largest_move_Å": 1.6, "lesser_sites_passed": 10}, {"top_eV": 3.47, "neighbours_at_the_top_Å": "O 1.91, O 2.05, O 2.07, O 2.13, O 2.44, O 2.65, O 2.69, O 2.78", "next_site_eV": 1.49, "neighbours_there_Å": "O 2.00, O 2.04, O 2.10, O 2.11, O 2.20, O 2.27, O 2.33", "guest_moves_Å": 1.7, "film's_largest_move_Å": 1.2, "lesser_sites_passed": 1}, {"top_eV": 3.2, "top_is": "the highest point of a pull or a band, as no saddle converged", "neighbours_at_the_top_Å": "O 1.96, O 1.98, O 2.02, O 2.24, O 2.30, O 2.44, O 2.78, O 2.93", "next_site_eV": 1.48, "neighbours_there_Å": "O 2.01, O 2.06, O 2.07, O 2.07, O 2.12, O 2.30, O 2.88", "guest_moves_Å": 0.4, "film's_largest_move_Å": 0.7}, {"top_eV": 3.96, "neighbours_at_the_top_Å": "O 1.93, O 2.01, O 2.16, O 2.26, O 2.27, O 2.31, O 2.50", "next_site_eV": 2.06, "neighbours_there_Å": "O 2.04, O 2.06, O 2.07, O 2.08, O 2.17, O 2.28, O 2.38", "guest_moves_Å": 4.0, "film's_largest_move_Å": 1.4, "lesser_sites_passed": 5}, {"top_eV": 2.79, "neighbours_at_the_top_Å": "O 1.97, O 1.99, O 2.03, O 2.17, O 2.19, O 2.47, O 2.59", "next_site_eV": 1.71, "neighbours_there_Å": "O 1.95, O 1.97, O 2.01, O 2.11, O 2.14, O 2.42", "guest_moves_Å": 2.2, "film's_largest_move_Å": 2.5, "lesser_sites_passed": 2}], "film's_bonds_changed_at_the_end": {"broken": {"Ga–O": 21}, "made": {"Ga–O": 20}}, "lasting_change_in_the_film_eV": 1.81}}}, "doubts": ["Some of these results are doubtful; see the notes after them."], "notes_on_the_results": {"doubts": ["In cell 1 the guest leaves the film damaged, so a lower way probably exists, which may be a collective one.", "In cell 2 the guest leaves the film damaged, so a lower way probably exists, which may be a collective one.", "The search in cell 2 was still finding lower chains or sites near its end."]}, "run_times": ["further relaxations at one charge, in r²SCAN at the searches' cutoff, in our DFT code, 2 runs (106 atoms): 62 to 69 s each on one H100.", "a stretch of the search for hops, in r²SCAN at the searches' cutoff, in our DFT code, 5 runs (106 atoms): 313 to 762 s each on one H100.", "searches for saddles and their ends with a learned potential, and not DFT, 4 runs (106 atoms): 317 to 579 s each on one shared H100.", "saddles from proposed paths, in r²SCAN at the searches' cutoff, in our DFT code, 2 runs (106 atoms): 101 to 154 s each on one H100.", "bands that could complete a lower chain, in r²SCAN at the searches' cutoff, in our DFT code, 2 runs (106 atoms): 50 to 60 s each on one H100.", "single points in r²SCAN, with the search for lower states, in our DFT code, 8 runs (105 to 106 atoms): 146 to 1,236 s each on 8 vCPUs (AMD EPYC 9755).", "single points in r²SCAN, then r²SCAN+rVV10, then PBEsol, with the search for lower states, in our DFT code, 5 runs (106 atoms): 113 to 165 s each on 8 vCPUs (AMD EPYC 9755).", "single points in HSE06, then DD-PBE0, with the search for lower states, in our DFT code, 5 runs (106 atoms): 16 to 29 s each on one H100.", "relaxations of the film with the guest taken out, in r²SCAN at the searches' cutoff, in our DFT code, 2 runs (105 atoms): 379 to 668 s each on 4 vCPUs (AMD EPYC 9755)."]}